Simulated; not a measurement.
{"formula": "RuP2", "space_group": "Pnnm", "property": "refractive index and optical absorption", "method": {"name": "r²SCAN by independent particles, moved to HSE06's gap, without excitons, local fields, phonons or spin–orbit coupling", "program": "dft", "known_error": "In our tests on 54 crystals with direct gaps over 1.2 eV, it missed the refractive index measured below the gap by 3% on average, while Abbe numbers were about a quarter too high, and absorption near the edge was often only half the measured."}, "notes": ["The onsets share the error of HSE06's gap. In our tests on 13 compounds of Ru, Rh or Os without moments, to which it gave under 2.3 eV, HSE06's gap was always wider than the measured one, by 0.35 eV on average.", "Coordinates of k are in the reciprocal axes of the conventional cell."], "caution": "Some of these results are doubtful; see the notes after them.", "values": {"refractive_index_at_long_wavelengths": 3.9, "electronic_permittivity": 15.2, "refractive_index_at_589_nm": 4.72, "refractive_index_at_589_nm_by_polarisation": {"along a": 5.03, "along b": 4.88, "along c": 4.22}, "birefringence_at_long_wavelengths": 0.371, "birefringence_at_589_nm": 0.804, "abbe_number": null, "onset_of_direct_absorption_at_1_per_μm_eV": 1.79, "onset_above_band_gap_eV": 0.74, "onset_of_direct_absorption_at_10_per_μm_eV": 2.23, "direct_absorption_at_589_nm_per_μm": 6.5, "efficiency_of_an_ideal_solar_cell_0.5_μm_thick_by_direct_absorption_percent": 13.4}, "structure": {"cell": {"a": 5.116, "b": 5.902, "c": 2.896}, "sites": [["Ru", "2a", 0, 0, 0], ["P", "4g", 0.1628, 0.3736, 0]], "relaxed_in": "r²SCAN", "starting_structure": "a measured one from the Crystallography Open Database"}, "ground_state": {"method": "r²SCAN", "program": "dft", "energy_above_hull_meV_per_atom": 0, "magnetic_order": "none"}, "notes_on_the_results": {"notes": ["Every transition is moved up by 0.66 eV, which makes the least direct gap 1.78 eV, as in HSE06. The band gap in HSE06 is 1.06 eV, and without phonons nothing is absorbed between the two.", "The transition across r²SCAN's least direct gap, at a point near k = (0, 0.27, 0.24), is weak: its Kane energy 2|p|²/m is 0.35 eV, as a mean over polarisations (0.00 along a, 1.0 along b and 0.02 along c). The first transition at that point whose mean Kane energy is 1 eV or more lies 1.58 eV higher.", "Some polarisation reaches 1 per μm at 1.78 eV, and at 2.05 eV all of them do, a spread of 0.27 eV. By axis, it is first reached at 2.05 eV along a, 1.78 eV along b and 2.04 eV along c.", "Up to 9 eV, the mean ε₂, smoothed, has a peak of 28 at 4.8 eV.", "Light of 589 nm lies above the direct gap, so the index there is the real part of a complex one, which we haven't tested and which can change fast with the wavelength. The mean index rises by 0.1767 from 656 to 486 nm, for an Abbe number of 21.1, which doesn't count, since the crystal absorbs at or near those wavelengths.", "Sunlight (AM1.5G) offers 45.4 mA/cm² above the band gap of 1.06 eV, of which a film 500 nm thick on a mirror, with no reflection at its front, absorbs 19.6. With only the radiative loss of a perfect absorber with that gap, a film's efficiency would be 13.4%. That counts only direct absorption. With so indirect a gap a real film also absorbs with a phonon's help, as silicon does, and could be far more efficient.", "The remaining notes are on the crystal's structure and ground state.", "At its size, the gap in r²SCAN is typically 20 to 40% too narrow, by our tests, and can be under half the real one."]}, "run_times": {"this_property": ["HSE06 single point with band energies (6 atoms, 250 k-points, bands at 5 k-points): 68 s on 16 vCPUs (AMD EPYC).", "r²SCAN single point with independent-particle optics, 2 runs (6 atoms, 360 k-points): 13 s (1 k-point for the optics, 19 empty bands) and 5.2 min (30 empty bands) on 4 vCPUs (Intel Xeon).", "Together these used 40 vCPU-minutes."]}}